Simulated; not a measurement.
{"formula": "CsTl2Pb", "space_group": "P2_1/m", "property": "relaxed structure and formation energy", "method": {"name": "r²SCAN", "program": "our DFT code", "known_error": "On alloys and other crystals with few anions or none in our tests, it missed measured formation enthalpies by 0.05 eV per atom and volumes by 1.5% on average. Its competing phases and elements may have used any of our builds. Put on one zero, their energies agreed within 0.13 meV per atom in nine of ten, but about one magnetic run in fifty ended in another state."}, "notes": ["The values with spin–orbit coupling rest on a further run, with no atom moved. All the others leave it out. In our tests on six compounds, our DFT code and VASP differed by 0.01 eV per atom on average in the coupling's effect on the formation energy.", "The hull is built from a list of measured and predicted phases of these elements, in the same method. Most of those were relaxed by a learned potential and then loosely by DFT, which in a few left the potential's cell as it was.", "Without spin–orbit coupling, which lowers free atoms of Tl, Pb, Bi and Po, the cohesive energy is too high.", "The states at the Fermi level are averaged over about 0.1 eV.", "A label such as Tl1 counts that element's sites, in the structure's order.", "The formation energy is relative to bcc Cs, hcp Tl and fcc Pb."], "caution": "Some of these results are doubtful; see the notes after them.", "structure": {"cell": {"a": 7.114, "b": 5.237, "c": 9.043, "beta": 113.16}, "sites": [["Cs", "2e", 0.2031, 0.25, 0.4105], ["Tl", "2e", 0.6088, 0.25, 0.2125], ["Tl", "2e", 0.7115, 0.25, 0.8767], ["Pb", "2e", 0.1808, 0.25, 0.8918]], "relaxed_in": "r²SCAN", "before_relaxation": {"source": "a calculated one from the Alexandria database", "space_group": "P2_1/m", "cell": {"a": 7.203, "b": 5.304, "c": 9.074, "beta": 113.05}, "sites": [["Cs", "2e", 0.2036, 0.25, 0.4126], ["Tl", "2e", 0.6131, 0.25, 0.2066], ["Tl", "2e", 0.6976, 0.25, 0.8638], ["Pb", "2e", 0.173, 0.25, 0.8985]]}}, "values": {"formation_energy_eV_per_atom": -0.176, "energy_above_hull_meV_per_atom": 30, "cohesive_energy_eV_per_atom": 2.09, "band_gap_eV": 0.0, "states_at_fermi_level_per_eV_per_atom": 0.52, "unenhanced_sommerfeld_coefficient_mJ_per_K2_per_mol_of_atoms": 1.22, "density_g_per_cm3": 8.03, "volume_Å3_per_atom": 38.72, "magnetic_order": "none", "formation_energy_with_spin_orbit_eV_per_atom": -0.224, "band_gap_with_spin_orbit_eV": 0.0, "states_at_fermi_level_with_spin_orbit_per_eV_per_atom": 0.43, "dimensions_of_bonding": 3, "is_polar": false, "nearest_neighbours_Å": {"Tl–Pb": 3.25, "Cs–Tl": 3.89}, "neighbours": {"Cs": "7 Tl at 3.89 to 4.34 Å, 4 Pb (2 at 3.99, 1 at 4.42 and 1 at 4.63 Å) and 4 Cs (2 at 4.64 and 2 at 4.68 Å)", "Tl1": "3 Pb (1 at 3.28 and 2 at 3.33 Å), 3 Tl (2 at 3.35 and 1 at 3.39 Å) and 4 Cs (1 at 3.89, 1 at 3.95 and 2 at 4.08 Å)", "Tl2": "3 Pb (2 at 3.25 and 1 at 3.29 Å), 3 Tl (2 at 3.35 and 1 at 3.39 Å) and 3 Cs (2 at 3.90 and 1 at 4.34 Å) [1 more Pb at 3.83 Å]", "Pb": "6 Tl at 3.25 to 3.33 Å and 3 Cs (2 at 3.99 and 1 at 4.42 Å) [1 more Tl at 3.83 Å]"}, "lowest_mixture_of_other_formulas": [{"formula": "CsTl11", "space_group": "I4_1/amd", "share_of_atoms": 0.545, "formation_energy_eV_per_atom": -0.056, "structure_is_from": "our own calculations"}, {"formula": "CsPb", "space_group": "I4_1/acd", "share_of_atoms": 0.336, "formation_energy_eV_per_atom": -0.406, "structure_is_by_analogy": true}, {"formula": "Cs4Pb9", "space_group": "P2_1/c", "share_of_atoms": 0.118, "formation_energy_eV_per_atom": -0.332, "structure_is_from": "the Materials Project"}], "energy_above_that_mixture_meV_per_atom": 30}, "notes_on_the_results": {"notes": ["DFT reaches this structure both by itself and after a learned potential has taken the relaxation's first steps. No distortion of lower symmetry was looked for, except any that an order of spins or orbitals brings, so the crystal may be unstable against one.", "Learned potentials relaxed some other structures of this formula and put them higher, and DFT didn't calculate them, so one may still be lower.", "No lower state came from starting with parallel or opposed spins."]}, "run_times": {"relaxation_and_ground_state": ["The learned potential PET-MAD, first guess at the structure, which DFT may not use (8 atoms): 10 s on 4 vCPUs (AMD EPYC).", "Our DFT code, r²SCAN single point, 5 runs (8 atoms): from 14 s (120 k-points, light settings) to 25 s (36 k-points, spin-polarised) on 4 vCPUs (Intel Xeon), summing to 98 s.", "Our DFT code, r²SCAN single point, 7 runs (spin-polarised, light settings): from 7 s (8 atoms, 120 k-points) to 19 s (16 atoms, 60 k-points) on 16 vCPUs (Intel Xeon), summing to 99 s.", "Our DFT code, r²SCAN relaxation, 3 runs (8 atoms): from 25 s (120 k-points, 7 steps) to 47 s (270 k-points, 8 steps) on 16 vCPUs, summing to 99 s.", "Our DFT code, r²SCAN relaxation (8 atoms, 48 k-points, 4 steps): 18 s on 4 vCPUs (Intel Xeon).", "Our DFT code, r²SCAN single point with band energies (8 atoms, 168 k-points, bands at 224 k-points): 13 s on 16 vCPUs (Intel Xeon).", "Our DFT code, r²SCAN single point with density of states (8 atoms, 72 k-points, 576-point k-mesh for the density of states): 12 s on 16 vCPUs (Intel Xeon).", "Our DFT code, r²SCAN+SOC single point with density of states (8 atoms, 72 k-points, 576-point k-mesh for the density of states): 50 s on 16 vCPUs (Intel Xeon).", "Together these used 81 vCPU-minutes."]}}